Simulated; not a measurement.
{"formula": "Co2Ni4Pt3", "space_group": "C2/m", "property": "relaxed structure and formation energy", "method": {"name": "r²SCAN", "program": "dft", "known_error": "On magnetic metals in our tests, it missed measured formation enthalpies by 0.08 eV per atom and volumes by 2% on average. Its competing phases and elements may have used any of our builds. Put on one zero, their energies agreed within 0.13 meV per atom in nine of ten, but about one magnetic run in fifty ended in another state."}, "notes": ["A learned potential took the relaxation's first steps, and DFT finished it. No distortion of lower symmetry was looked for, except any that an order of spins or orbitals brings, so the crystal may be unstable against one.", "The values with spin–orbit coupling rest on a further run, with no atom moved and the spins started along c. All the others leave it out.", "The hull is built from a list of measured and predicted phases of these elements, in the same method. Most of those were relaxed by a learned potential and then loosely by DFT, which in a few left the potential's cell as it was.", "In our tests the cohesive energies of 22 transition metals missed by 0.4 eV per atom on average, and a compound carries its elements' errors in proportion.", "The states at the Fermi level are averaged over about 0.1 eV.", "A label such as Ni1 counts that element's sites, in the structure's order.", "The formation energy is relative to ferromagnetic fcc Co (lower in r²SCAN than its usual form), ferromagnetic fcc Ni and fcc Pt.", "Our list of phases has no other structure of this formula, so none was compared.", "r²SCAN puts the magnetic metals Cr, Fe and Co too low in energy beside many of their compounds, so one that has been made can seem unstable, most of all where that element is among its competing phases. In our tests, the formation energies of CoSb, Co₂P, Zr₂Co, HfCo₂, FeGe, FeSi and Cr₃Si lay about 0.1 to 0.2 eV per atom above measured ones, but those of Pt's alloys with Cr or Fe (CrPt₃, FePt, FePt₃ and Fe₃Pt) lay about as far below.", "r²SCAN can give a metal moments that are too large, or that the real one lacks, and can choose the wrong order."], "structure": {"cell": {"a": 11.031, "b": 3.596, "c": 5.895, "beta": 107.95}, "sites": [["Co", "4i", 0.3274, 0, 0.9968], ["Ni", "4i", 0.2193, 0, 0.328], ["Ni", "4i", 0.4394, 0, 0.6693], ["Pt", "2a", 0, 0, 0], ["Pt", "4i", 0.1165, 0, 0.6641]], "relaxed_in": "r²SCAN", "before_relaxation": {"source": "a calculated one from the Alexandria database", "space_group": "C2/m", "cell": {"a": 11.125, "b": 3.641, "c": 5.927, "beta": 108.07}, "sites": [["Co", "4i", 0.3278, 0, 0.9978], ["Ni", "4i", 0.2197, 0, 0.327], ["Ni", "4i", 0.4405, 0, 0.6697], ["Pt", "2a", 0, 0, 0], ["Pt", "4i", 0.1171, 0, 0.6657]]}}, "values": {"formation_energy_eV_per_atom": -0.106, "energy_above_hull_meV_per_atom": 10, "cohesive_energy_eV_per_atom": 5.12, "band_gap_eV": 0.0, "states_at_fermi_level_per_eV_per_atom": 0.8, "unenhanced_sommerfeld_coefficient_mJ_per_K2_per_mol_of_atoms": 1.88, "density_g_per_cm3": 14.0, "volume_Å3_per_atom": 12.36, "magnetic_order": "ferromagnetic", "kind_of_order_is_decided_in_this_method": true, "net_moment_μB_per_formula_unit": 8.32, "formation_energy_with_spin_orbit_eV_per_atom": -0.101, "band_gap_with_spin_orbit_eV": 0.0, "states_at_fermi_level_with_spin_orbit_per_eV_per_atom": 0.81, "dimensions_of_bonding": 3, "is_polar": false, "nearest_neighbours_Å": {"Co–Co": 2.49, "Ni–Ni": 2.51, "Co–Pt": 2.54, "Ni–Pt": 2.54}, "neighbours": {"Co": "2 Co at 2.49 Å, 5 Pt (1 at 2.54, 2 at 2.61 and 2 at 2.62 Å) and 5 Ni at 2.56 to 2.72 Å [cuboctahedron]", "Ni1": "5 Ni (2 at 2.51, 1 at 2.63 and 2 at 2.64 Å), 4 Pt (2 at 2.54, 1 at 2.57 and 1 at 2.59 Å) and 3 Co (2 at 2.56 and 1 at 2.58 Å) [cuboctahedron]", "Ni2": "4 Ni (2 at 2.51, 1 at 2.63 and 1 at 2.72 Å), 6 Pt (2 at 2.58, 2 at 2.59 and 2 at 2.66 Å) and 2 Co at 2.59 and 2.72 Å [cuboctahedron]", "Pt1": "6 Ni (4 at 2.58 and 2 at 2.59 Å), 4 Co at 2.61 Å and 2 Pt at 2.67 Å [cuboctahedron]", "Pt2": "3 Co (1 at 2.54 and 2 at 2.62 Å), 7 Ni at 2.54 to 2.66 Å and 2 Pt at 2.67 and 2.70 Å [cuboctahedron]"}, "lowest_mixture_of_other_formulas": [{"formula": "Co2NiPt", "space_group": "Cmcm", "share_of_atoms": 0.444, "formation_energy_eV_per_atom": -0.117, "structure_is_from": "our own calculations"}, {"formula": "NiPt", "space_group": "P4/mmm", "share_of_atoms": 0.333, "formation_energy_eV_per_atom": -0.132, "structure_is_from": "the Materials Project"}, {"formula": "Ni3Pt", "space_group": "Pm-3m", "share_of_atoms": 0.222, "formation_energy_eV_per_atom": -0.09, "structure_is_from": "the Materials Project"}], "energy_above_that_mixture_meV_per_atom": 10}, "notes_on_the_results": {"notes": ["The relaxed crystal is itself among the listed phases, one from Alexandria."]}, "run_times": {"relaxation_and_ground_state": ["The learned potential PET-OMat, first guess at the structure, which DFT may not use (9 atoms): 12 s on 4 vCPUs (AMD EPYC).", "r²SCAN single point, 2 runs (9 atoms): 13 s (80 k-points, spin-polarised) and 16 s (432 k-points, light settings) on 4 vCPUs (AMD EPYC).", "r²SCAN single point, 36 runs (spin-polarised): from 11 s (9 atoms, 432 k-points, light settings) to 2.3 min (36 atoms, 300 k-points) on 16 vCPUs (AMD EPYC), summing to 24 min.", "r²SCAN relaxation, 5 runs (spin-polarised): from 19 s (9 atoms, 360 k-points, 5 steps) to 83 s (36 atoms, 96 k-points, 5 steps) on 16 vCPUs (AMD EPYC), summing to 3.6 min.", "r²SCAN single point, 4 runs (spin-polarised, light settings): from 74 s to 5.2 min (both of those: 9 atoms, 432 k-points) on 16 vCPUs (AMD EPYC), summing to 9.5 min.", "r²SCAN single point, 2 runs (18 atoms, spin-polarised, light settings): 7.3 min (216 k-points) and 14 min (256 k-points) on 32 vCPUs (AMD EPYC).", "r²SCAN single point, with its SCF unconverged, 2 runs (18 atoms, spin-polarised, light settings): 3.8 min (216 k-points) and 4.0 min (256 k-points) on 16 vCPUs (AMD EPYC).", "r²SCAN single point with band energies, 2 runs (9 atoms, 784 k-points, bands at 262 k-points, spin-polarised): 33 to 35 s each on 16 vCPUs (AMD EPYC).", "r²SCAN single point with density of states (9 atoms, 225 k-points, 1,800-point k-mesh for the density of states, spin-polarised): 21 s on 16 vCPUs (AMD EPYC).", "r²SCAN+SOC single point with density of states (9 atoms, 225 k-points, 1,800-point k-mesh for the density of states): 81 s on 16 vCPUs (AMD EPYC).", "Together these used 24 vCPU-hours."]}}